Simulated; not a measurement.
{"formula": "Zr5Sn3O", "space_group": "P6_3/mcm", "property": "orbital make-up of the electronic states", "method": {"name": "r²SCAN, with Löwdin's projections of the states", "program": "our DFT code", "known_error": "In our tests on 61 crystals, our DFT code and VASP agreed within 0.05 eV on a centre and 1 point on a share nine times in ten, but another choice of orbitals often changes a share by 10 to 60% of itself, and typically moves a centre by 0.1 eV, or by 0.3 for an early metal's d and 0.7 for a metal's p."}, "notes": ["Our DFT code projects the states on free atoms' orbitals, made orthogonal by Löwdin's method, and our own script averages over energy, so counts and shares are approximate.", "A shell's centre is the mean energy of the middle 80% of its filled states, over all its element's atoms, and its marks are the means around their 10% and 90% points. Its count includes its share of the bonds, so a formally empty shell has one too.", "What a shell has below the lowest energy that is counted, as in the 2s bands of N, O and F, is left out, so its count can be short.", "Energies are from the Fermi level, and states are counted down to −12 eV, or −17 for Sn 5s. A shell may have gaps between its marks, so its centre is a mean and needn't be a level. Weight in a distant band can pull a mark far out, and the centre too.", "Densities of states are of both spins, and are converged to about 5%, except beside narrow peaks and in dips. Those at the Fermi level are averaged over about 0.1 eV, so beside a steep edge they take in its tail.", "The rest of the states lies in shells that aren't named, such as most elements' outer s, or in no orbital, as between the atoms. Most metals' empty p shells aren't projected on, so their neighbours' counts and shares take in part of that weight.", "These states are calculated without spin–orbit coupling, which would split Sn 5p."], "values": {"filled_shells": {"Zr 4d": {"electrons_per_atom": 3.0, "centre_eV": -2.14, "lower_mark_eV": -6.2, "upper_mark_eV": -0.4}, "Sn 5s": {"electrons_per_atom": 1.3, "centre_eV": -8.14, "lower_mark_eV": -9.4, "upper_mark_eV": -5.3}, "Sn 5p": {"electrons_per_atom": 3.0, "centre_eV": -2.92, "lower_mark_eV": -5.1, "upper_mark_eV": -1.4}, "O 2p": {"electrons_per_atom": 4.9, "centre_eV": -6.34, "lower_mark_eV": -7.1, "upper_mark_eV": -4.7}}, "states_at_the_fermi_level_per_eV_per_atom": 0.55, "mean_states_per_eV_per_atom_in_ranges_from_the_fermi_level": {"−1.5 to 0 eV": 0.56, "−0.3 to 0 eV": 0.41, "0 to 0.3 eV": 0.51, "0 to 1.5 eV": 0.55}, "shares_at_the_fermi_level_percent": {"Zr 4d": 87, "Sn 5p": 6, "O 2p": 2, "the rest": 4}, "states_at_the_fermi_level_per_eV_per_atom_of_its_element": {"Zr 4d": 0.87, "Sn 5s": 0.006, "Sn 5p": 0.098, "O 2p": 0.12}}, "structure": {"cell": {"a": 8.449, "c": 5.752}, "sites": [["Zr", "4d", "1/3", "2/3", 0], ["Zr", "6g", 0.2302, 0, 0.25], ["Sn", "6g", 0.5976, 0, 0.25], ["O", "2b", 0, 0, 0]], "relaxed_in": "r²SCAN", "starting_structure": "a calculated one from the Materials Project"}, "ground_state": {"method": "r²SCAN", "program": "our DFT code", "energy_above_hull_meV_per_atom": 13, "magnetic_order": "none"}, "notes_on_the_results": {"notes": ["Within 1.5 eV of the Fermi level the density of states, per eV and atom and averaged over about 0.1 eV, is highest (1.05) at the upper end of that range. Within 1.5 eV of the Fermi level it is lowest (0.36) at −0.20 eV."]}, "run_times": {"this_property": ["Our DFT code, r²SCAN single point with density of states (18 atoms, 150 k-points, 972-point k-mesh for the density of states): 28 s on 16 vCPUs (AMD EPYC)."]}}